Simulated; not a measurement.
{"formula": "Y4Sn2Ge", "space_group": "C2/m", "property": "orbital make-up of the electronic states", "method": {"name": "r²SCAN, with Löwdin's projections of the states", "program": "our DFT code", "known_error": "In our tests on 61 crystals, our DFT code and VASP agreed within 0.05 eV on a centre and 1 point on a share nine times in ten, but another choice of orbitals often changes a share by 10 to 60% of itself, and typically moves a centre by 0.1 eV, or by 0.3 for an early metal's d and 0.7 for a metal's p."}, "notes": ["Our DFT code projects the states on free atoms' orbitals, made orthogonal by Löwdin's method, and our own script averages over energy, so counts and shares are approximate.", "A shell's centre is the mean energy of the middle 80% of its filled states, over all its element's atoms, and its marks are the means around their 10% and 90% points. Its count includes its share of the bonds, so a formally empty shell has one too.", "Energies are from the Fermi level, and states are counted down to −17 eV. A shell may have gaps between its marks, so its centre is a mean and needn't be a level. Weight in a distant band can pull a mark far out, and the centre too.", "Densities of states are of both spins, and are converged to about 5%, except beside narrow peaks and in dips. Those at the Fermi level are averaged over about 0.1 eV, so beside a steep edge they take in its tail.", "The rest of the states lies in shells that aren't named, such as most elements' outer s, or in no orbital, as between the atoms. Most metals' empty p shells aren't projected on, so their neighbours' counts and shares take in part of that weight.", "The d shell of Y is wide enough to take in part of the neighbours' states, so its weight in the filled states and at the Fermi level can be too high.", "These states are calculated without spin–orbit coupling, which would split Sn 5p."], "caution": "The crystal's structure or ground state is in some doubt; see the notes after the results.", "structure": {"cell": {"a": 11.536, "b": 4.563, "c": 8.657, "beta": 121.57}, "sites": [["Y", "4i", 0.0842, 0, 0.3718], ["Y", "4i", 0.3242, 0, 0.924], ["Sn", "4i", 0.3579, 0, 0.3364], ["Ge", "2a", 0, 0, 0]], "relaxed_in": "r²SCAN", "starting_structure": "a calculated one from the Alexandria database"}, "values": {"filled_shells": {"Y 4d": {"electrons_per_atom": 2.0, "centre_eV": -1.89, "lower_mark_eV": -6.1, "upper_mark_eV": -0.4}, "Sn 5s": {"electrons_per_atom": 1.4, "centre_eV": -7.56, "lower_mark_eV": -8.8, "upper_mark_eV": -5.2}, "Sn 5p": {"electrons_per_atom": 3.1, "centre_eV": -2.27, "lower_mark_eV": -4.3, "upper_mark_eV": -1.0}, "Ge 4s": {"electrons_per_atom": 1.4, "centre_eV": -8.44, "lower_mark_eV": -9.0, "upper_mark_eV": -6.4}, "Ge 4p": {"electrons_per_atom": 3.1, "centre_eV": -2.13, "lower_mark_eV": -3.6, "upper_mark_eV": -1.0}}, "states_at_the_fermi_level_per_eV_per_atom": 0.48, "mean_states_per_eV_per_atom_in_ranges_from_the_fermi_level": {"−1.5 to 0 eV": 0.58, "−0.3 to 0 eV": 0.36, "0 to 0.3 eV": 0.67, "0 to 1.5 eV": 0.62}, "shares_at_the_fermi_level_percent": {"Y 4d": 82, "Sn 5p": 6, "Ge 4p": 2, "Sn 5s": 1, "the rest": 8}, "states_at_the_fermi_level_per_eV_per_atom_of_its_element": {"Y 4d": 0.69, "Sn 5s": 0.01, "Sn 5p": 0.11, "Ge 4s": 0.008, "Ge 4p": 0.08}}, "ground_state": {"method": "r²SCAN", "program": "our DFT code", "energy_above_hull_meV_per_atom": 94, "magnetic_order": "ferromagnetic", "kind_of_order_is_decided_in_this_method": false}, "notes_on_the_results": {"notes": ["Within 1.5 eV of the Fermi level the density of states, per eV and atom and averaged over about 0.1 eV, is highest (1.07) at the lower end of that range. Within 1.5 eV of the Fermi level it is lowest (0.35) at −0.20 eV.", "The remaining notes are on the crystal's structure and ground state.", "DFT often gives a metal weak moments that the real one lacks, so this one's may not be real."]}, "run_times": {"this_property": ["Our DFT code, r²SCAN single point with density of states (7 atoms, 9×9×9 k-mesh, 16×16×16 k-mesh for the density of states, spin-polarised): 3.5 min on 16 vCPUs (Intel Xeon)."]}}